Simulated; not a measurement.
{"formula": "V7Fe", "space_group": "I4/mmm", "property": "magnetic ordering temperature, exchange couplings and magnons", "method": {"name": "r²SCAN linear response, with a classical Monte Carlo", "program": "The DFT code and UppASD 6.0.2"}, "notes": ["The spins are turned slightly, with all the electrons free to relax, and the energy is mapped on E = −Σ J e·e over pairs of unit vectors, so a positive J favours parallel spins.", "The Curie–Weiss temperature is much rougher than an ordering temperature, and can have the wrong sign where couplings compete.", "A coupling's neighbours are the number of such pairs that an atom of its first site has, on average.", "An element's sites are numbered as they come in the structure.", "The remaining notes are on the crystal's structure and ground state.", "r²SCAN can give a metal moments that are too large, or that the real one lacks, and can choose the wrong order."], "caution": "Some of these results are doubtful; see the notes after them.", "structure": {"cell": {"a": 4.167, "c": 11.82}, "sites": [["V", "2a", 0, 0, 0], ["V", "4e", 0, 0, 0.247], ["V", "8g", 0, 0.5, 0.1229], ["Fe", "2b", 0, 0, 0.5]], "relaxed_in": "r²SCAN", "starting_structure": "a calculated one from the Alexandria database"}, "values": {"neel_temperature_K": 141, "mean_field_temperature_K": 247, "curie_weiss_temperature_K": -471, "model_keeps_the_order": true, "magnon_bandwidth_meV": 218, "fastest_magnon_speed_km_per_s": 44, "mean_spins_with_what_they_induce_μB": {"V1": 0.81, "V3": 0.35, "Fe": 1.34}, "chief_couplings": [{"pair": "V1–V3", "distance_Å": 2.54, "neighbours": 8, "spins": "opposed", "J_meV": -4.5}, {"pair": "V3–Fe", "distance_Å": 2.54, "neighbours": 2, "spins": "opposed", "J_meV": -21.4}, {"pair": "V3–Fe", "distance_Å": 4.88, "neighbours": 4, "spins": "opposed", "J_meV": -1.7}, {"pair": "V3–V3", "distance_Å": 2.9, "neighbours": 1, "spins": "parallel", "J_meV": 0.06}, {"pair": "V3–V3", "distance_Å": 2.95, "neighbours": 4, "spins": "parallel", "J_meV": -2.9}, {"pair": "V3–V3", "distance_Å": 3.01, "neighbours": 1, "spins": "opposed", "J_meV": -2.6}, {"pair": "V3–V3", "distance_Å": 4.14, "neighbours": 4, "spins": "parallel", "J_meV": -1.0}, {"pair": "V1–Fe", "distance_Å": 2.95, "neighbours": 4, "spins": "parallel", "J_meV": -1.1}, {"pair": "Fe–Fe", "distance_Å": 4.17, "neighbours": 4, "spins": "parallel", "J_meV": -16.5}, {"pair": "V1–V1", "distance_Å": 5.89, "neighbours": 4, "spins": "parallel", "J_meV": 3.7}]}, "ground_state": {"method": "r²SCAN", "program": "dft", "energy_above_hull_meV_per_atom": null, "magnetic_order": "antiferromagnetic"}, "notes_on_the_results": {"notes": ["In this calculation it is a metal. The spins of Fe are given the atoms' own moments, by Hirshfeld's partitioning, since the DFT code's figure for the moment that turns with each is much smaller, or of the other sign. The magnons depend on that choice, and are rough.", "All of one atom's couplings add up to: V1 +61.0, V3 +30.0, Fe +147 meV. In such a sum each counts as positive where it favours this order. The model fades them out between 12 and 24 Å, and each sum is of the faded ones, though the chief couplings are given whole. In the model, parallel spins lie 79 meV per spin above this order, with the structure held.", "In the model this order is stable against every small turn, so no spiral, canting or other order lies lower.", "Pairs with the small moments of V1 and V3 carry 92% of the couplings. Such moments change their size as they turn, which the model leaves out, so the temperatures are rough. Couplings that oppose this order cancel 53% of those that favour it. The Monte Carlo's figure is sensitive to errors in that share.", "The magnons are from linear spin-wave theory without anisotropy. The long waves' speed in the slowest direction couldn't be settled. The higher magnons would be broadened by the electrons' spin flips.", "The response is on a k-mesh of 432 points, with a smearing of 0.1 eV.", "A metal's distant couplings converge slowly. In our test on 142 metals of up to 16 atoms, by the force theorem, a k-mesh 1.5 times as fine, with the couplings faded out by 36 Å, changed the mean-field temperature by a median 1%. It changed those stiffnesses and magnon speeds that we would give as values by a median 3%, and one in ten by over 14%, and it reversed the order's stability against small turns in 9 of the metals.", "The remaining notes are on the crystal's structure and ground state.", "The energy above the hull isn't given, since it didn't pass our checks."]}, "run_times": {"this_property": ["r²SCAN single point (16 atoms, 100 k-points, spin-polarised, light settings): 11 s on 4 vCPUs (AMD EPYC).", "r²SCAN single point with exchange couplings (16 atoms, 432 k-points, spin-polarised): 52 min on 16 vCPUs (Intel Xeon).", "UppASD, classical Heisenberg Monte Carlo temperature scan with the model's ground state and spin waves (12 spins and 20,472 couplings per cell, supercells of some thousands of spins): 11 min on 4 vCPUs (Intel Xeon).", "Together these used 15 vCPU-hours."]}}